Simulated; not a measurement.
{"formula": "C3H4Cl2CuN2S", "space_group": "P2_1/c", "property": "electric field gradients and quadrupole couplings", "method": {"name": "r²SCAN+rVV10", "program": "dft", "known_error": "In our tests on 74 crystals, none a known magnet or with a U, 83 quadrupole couplings lay typically 10% from the measured ones, but small ones can be far off, and in four salts with nearly degenerate d orbitals Fe's Mössbauer splittings were mostly 1.6 to 3 times too large."}, "notes": ["The gradients are for atoms at rest. Vzz is the tensor's principal value of largest size. A coupling is the size of eQVzz/h, for the isotope's tabulated quadrupole moment Q (Stone, IAEA, INDC(NDS)-0833, 2021). A site's number counts its element's sites in the structure's order.", "The gradients are those of the magnetic state, whose order, uneven filling of the orbitals or slight distortion can give a site a gradient or an asymmetry that the structure's symmetry forbids. Where it makes a site's atoms differ, the largest is given. An NQR line leaves out the hyperfine field of that order, which would split it.", "Our tests had no ²H, and no ¹⁴N in a molecule. Where water or a CH₃, NH₃ or NH₄ group turns, a measured coupling is an average, and can be far smaller.", "The remaining notes are on the crystal's structure and ground state.", "r²SCAN binds monovalent Cu in halides too weakly against divalent Cu and the metal, by 0.3 to 0.5 eV for each Cu atom in our tests against measurement. So it makes the real CuCl, CuBr and CuI unstable, and halides with less Cu too stable.", "Without a U, the gap in r²SCAN+rVV10 of a compound with moments on an open d shell can be several times too narrow.", "r²SCAN+rVV10 can choose the wrong magnetic order, or give one to a crystal that really has none."], "caution": "Some of these results are doubtful; see the notes after them.", "structure": {"cell": {"a": 7.845, "b": 11.911, "c": 7.061, "beta": 100.09}, "sites": [["Cu", "4e", 0.2284, 0.2361, 0.1887], ["C", "4e", 0.203, 0.5521, 0.7496], ["C", "4e", 0.2382, 0.5065, 0.5667], ["C", "4e", 0.293, 0.0238, 0.7507], ["N", "4e", 0.2289, 0.1001, 0.0164], ["N", "4e", 0.256, 0.1163, 0.8329], ["H", "4e", 0.1215, 0.6266, 0.7219], ["H", "4e", 0.139, 0.0106, 0.325], ["H", "4e", 0.3233, 0.5791, 0.841], ["H", "4e", 0.3215, 0.023, 0.6067], ["S", "4e", 0.2923, 0.5921, 0.3906], ["Cl", "4e", 0.0188, 0.1914, 0.4568], ["Cl", "4e", 0.458, 0.1728, 0.4047]], "relaxed_in": "r²SCAN+rVV10", "starting_structure": "a measured one from the Crystallography Open Database"}, "values": {"sites": {"Cu": {"Vzz_1e21_V_per_m2": -11.2, "asymmetry": 0.11, "Vzz_axis": "at 84° to its shortest bond (to N)", "isotope": "63Cu", "quadrupole_coupling_size_MHz": 59.7, "highest_NQR_line_MHz": 29.9}, "C1": {"Vzz_1e21_V_per_m2": 1.75, "asymmetry": 0.29}, "C2": {"Vzz_1e21_V_per_m2": -2.77, "asymmetry": 0.6}, "C3": {"Vzz_1e21_V_per_m2": -2.78, "asymmetry": 0.42}, "N1": {"Vzz_1e21_V_per_m2": 6.53, "asymmetry": 0.67, "isotope": "14N", "quadrupole_coupling_size_MHz": 3.23, "highest_NQR_line_MHz": 2.96}, "N2": {"Vzz_1e21_V_per_m2": 6.22, "asymmetry": 1.0, "isotope": "14N", "quadrupole_coupling_size_MHz": 3.07, "highest_NQR_line_MHz": 3.07}, "H1": {"Vzz_1e21_V_per_m2": 2.67, "asymmetry": 0.04, "isotope": "2H", "quadrupole_coupling_size_MHz": 0.185, "highest_NQR_line_MHz": 0.14}, "H2": {"Vzz_1e21_V_per_m2": 2.69, "asymmetry": 0.05, "isotope": "2H", "quadrupole_coupling_size_MHz": 0.186, "highest_NQR_line_MHz": 0.142}, "H3": {"Vzz_1e21_V_per_m2": 2.69, "asymmetry": 0.05, "isotope": "2H", "quadrupole_coupling_size_MHz": 0.186, "highest_NQR_line_MHz": 0.142}, "H4": {"Vzz_1e21_V_per_m2": 2.8, "asymmetry": 0.06, "isotope": "2H", "quadrupole_coupling_size_MHz": 0.193, "highest_NQR_line_MHz": 0.148}, "S": {"Vzz_1e21_V_per_m2": 15.0, "asymmetry": 0.27, "isotope": "33S", "quadrupole_coupling_size_MHz": 25.2, "highest_NQR_line_MHz": 12.7}, "Cl1": {"Vzz_1e21_V_per_m2": 11.9, "asymmetry": 0.4, "isotope": "35Cl", "quadrupole_coupling_size_MHz": 23.6, "highest_NQR_line_MHz": 12.1}, "Cl2": {"Vzz_1e21_V_per_m2": 12.7, "asymmetry": 0.26, "isotope": "35Cl", "quadrupole_coupling_size_MHz": 25.1, "highest_NQR_line_MHz": 12.7}}}, "ground_state": {"method": "r²SCAN+rVV10", "program": "dft", "energy_above_hull_meV_per_atom": 258, "magnetic_order": "antiferromagnetic"}, "notes_on_the_results": {"notes": ["Among the atoms of Cu, Vzz lies along 2 different directions.", "By Löwdin's projections, Cu's d orbitals hold 9.37 electrons, and dxy + dx²−y² − (dxz + dyz)/2 − dz² is −0.55, with z along the axis of Vzz. These counts move charge from anions to cations, so they compare only between sites with like neighbours, and to about 0.03 electron. A positive imbalance makes Vzz more positive, but uneven p orbitals, which aren't counted, often outweigh it.", "Where the asymmetry is near 1, Vzz's sign and axis say little."]}, "run_times": {"this_property": ["r²SCAN+rVV10 single point with electric field gradients (52 atoms, 60 k-points, spin-polarised): 2.8 min on 16 vCPUs (AMD EPYC).", "r²SCAN+rVV10 single point (52 atoms, 60 k-points, spin-polarised): 3.2 min on 16 vCPUs (AMD EPYC).", "Together these used 96 vCPU-minutes."]}}